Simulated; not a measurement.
{"formula": "La2SiO4I2", "space_group": "P-1", "property": "refractive index and optical absorption", "method": {"name": "r²SCAN+rVV10 by independent particles, moved to HSE06's gap, without excitons, local fields, phonons or spin–orbit coupling", "program": "dft", "known_error": "In our tests on 54 crystals with direct gaps over 1.2 eV, it missed the refractive index measured below the gap by 3% on average, while Abbe numbers were about a quarter too high, and absorption near the edge was often only half the measured."}, "notes": ["Local fields would lower the index and the absorption most for light polarised perpendicular to its layers. In our tests on four layered semiconductors, that index less the one within the layers was 0.2 to 0.6 too high, so a large birefringence may be half the real one, and a small one many times too small or of the wrong sign. If p, d or f levels of I form a band edge, spin–orbit coupling mixes them, which can brighten a weak or forbidden transition, though not one that parity forbids, and can shrink the spread between polarisations. r²SCAN+rVV10 misplaces the f levels of La, so the transitions from or to them are unreliable.", "Coordinates of k are in the reciprocal axes of the conventional cell.", "The remaining notes are on the crystal's structure and ground state.", "The gap in r²SCAN+rVV10 is typically 20 to 30% too narrow, by our tests.", "With spin–orbit coupling a gap in r²SCAN+rVV10 is usually too narrow, so it needn't be nearer the real one than the gap without."], "caution": "Some of these results are doubtful; see the notes after them.", "values": {"refractive_index_at_long_wavelengths": 1.97, "electronic_permittivity": 3.88, "refractive_index_at_589_nm": 2.02, "refractive_index_at_589_nm_by_polarisation": {"at 54° from c": 1.99, "at 34° from b": 2.03, "along a": 2.04}, "birefringence_at_long_wavelengths": 0.043, "birefringence_at_589_nm": 0.048, "abbe_number": 27, "onset_of_direct_absorption_at_1_per_μm_eV": 4.66, "onset_above_band_gap_eV": 0.11, "onset_of_direct_absorption_at_10_per_μm_eV": 4.79, "direct_absorption_at_589_nm_per_μm": 0, "efficiency_of_an_ideal_solar_cell_0.5_μm_thick_by_direct_absorption_percent": 0.0}, "structure": {"cell": {"a": 8.443, "b": 8.555, "c": 11.933, "alpha": 109.26, "beta": 99.2, "gamma": 90.04}, "sites": [["La", "2i", 0.1378, 0.2824, 0.309], ["La", "2i", 0.2141, 0.0694, 0.6309], ["La", "2i", 0.2765, 0.782, 0.3089], ["La", "2i", 0.3457, 0.5704, 0.6316], ["Si", "2i", 0.0552, 0.6963, 0.4767], ["Si", "2i", 0.4338, 0.1968, 0.477], ["O", "2i", 0.0548, 0.8556, 0.4303], ["O", "2i", 0.1244, 0.7639, 0.6222], ["O", "2i", 0.125, 0.3744, 0.5339], ["O", "2i", 0.183, 0.5776, 0.4064], ["O", "2i", 0.2741, 0.0779, 0.4074], ["O", "2i", 0.3905, 0.8732, 0.5332], ["O", "2i", 0.4132, 0.356, 0.4305], ["O", "2i", 0.4306, 0.2643, 0.6226], ["I", "2i", 0.0155, 0.0949, 0.8622], ["I", "2i", 0.1462, 0.5453, 0.8414], ["I", "2i", 0.3524, 0.4061, 0.1374], ["I", "2i", 0.49, 0.9579, 0.1606]], "relaxed_in": "r²SCAN+rVV10", "starting_structure": "a calculated one from the Materials Project"}, "ground_state": {"method": "r²SCAN+rVV10", "program": "dft", "energy_above_hull_meV_per_atom": 7, "magnetic_order": "none"}, "notes_on_the_results": {"notes": ["Every transition is moved up by 0.90 eV, which makes the least direct gap 4.56 eV, as in HSE06. That is also its band gap.", "The transition across r²SCAN+rVV10's least direct gap, at the zone-boundary point k = (0, 0, 0.5), is weak: its Kane energy 2|p|²/m is 0.05 eV, as a mean over polarisations. The first transition at that point whose mean Kane energy is 1 eV or more lies 0.94 eV higher.", "Some polarisation reaches 1 per μm at 4.64 eV, and at 4.77 eV all of them do, a spread of 0.13 eV. The first polarisation lies at 34° from b and the last at 38° from c, 82° apart.", "Up to 12 eV, the mean ε₂, smoothed by 0.1 eV, has peaks of 2.6 at 5.2 eV and 5.5 at 7.9 eV.", "Spin–orbit coupling, which is left out, narrows the least direct gap by 0.23 eV, and may move the onsets by as much.", "The onsets share the error of HSE06's gap. In our tests on crystals other than halides to which it gave 4 to 6 eV, HSE06 missed 14 measured band gaps by 0.4 eV on average, nearly always too narrow, and 28 edges of absorption by as much, either way.", "The remaining notes are on the crystal's structure and ground state.", "The ground state's band edges weren't searched for again with spin–orbit coupling, so its gap with that may be too wide."]}, "run_times": {"this_property": ["HSE06 single point with band energies (36 atoms, 12 k-points, bands at 6 k-points): 54 s on 32 vCPUs (AMD EPYC).", "r²SCAN+rVV10 single point with independent-particle optics (36 atoms, 24 k-points, 413 bands, k·p interpolation between the k-points): 2.2 min on 16 vCPUs (AMD EPYC).", "r²SCAN+rVV10 single point with independent-particle optics (36 atoms, 24 k-points, 1 k-point for the optics, 173 empty bands): 75 s on 16 vCPUs (AMD EPYC).", "Together these used 85 vCPU-minutes."]}}